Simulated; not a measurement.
{"formula": "Zr2TaNbGe2", "space_group": "Immm", "property": "electric field gradients and quadrupole couplings", "method": {"name": "r²SCAN", "program": "dft", "known_error": "In our tests on 74 crystals, 83 quadrupole couplings of various elements lay typically 10% from the measured ones, and within 25% four times in five, though small ones can be far off."}, "notes": ["The gradients are for atoms at rest. Vzz is the tensor's principal value of largest size. A coupling is the size of eQVzz/h, for the isotope's tabulated quadrupole moment Q (Stone, IAEA, INDC(NDS)-0833, 2021).", "Spin–orbit coupling is left out, which can move the gradients at and beside Ta. In our tests it moved some heavy elements' by next to nothing, and Bi's in Bi₂Se₃ by over half."], "caution": "Some of these results are doubtful; see the notes after them.", "structure": {"cell": {"a": 3.846, "b": 3.894, "c": 14.927}, "sites": [["Zr", "4i", 0, 0, 0.3234], ["Ta", "2b", 0, 0.5, 0.5], ["Nb", "2d", 0.5, 0, 0.5], ["Ge", "4i", 0, 0, 0.1345]], "relaxed_in": "r²SCAN", "starting_structure": "a calculated one from the Open Quantum Materials Database"}, "values": {"sites": {"Zr": {"Vzz_1e21_V_per_m2": -6.29, "asymmetry": 0.02, "isotope": "91Zr", "quadrupole_coupling_size_MHz": 26.8, "highest_NQR_line_MHz": 8.03}, "Ta": {"Vzz_1e21_V_per_m2": -5.72, "asymmetry": 0.88, "isotope": "181Ta", "quadrupole_coupling_size_MHz": 438, "highest_NQR_line_MHz": 86.1}, "Nb": {"Vzz_1e21_V_per_m2": 1.83, "asymmetry": 0.92, "Vzz_axis": "along b", "isotope": "93Nb", "quadrupole_coupling_size_MHz": 14.2, "highest_NQR_line_MHz": 2.19}, "Ge": {"Vzz_1e21_V_per_m2": -1.7, "asymmetry": 0.51, "isotope": "73Ge", "quadrupole_coupling_size_MHz": 8.05, "highest_NQR_line_MHz": 1.31}}}, "ground_state": {"method": "r²SCAN", "program": "dft", "energy_above_hull_meV_per_atom": 0, "magnetic_order": "none"}, "notes_on_the_results": {"notes": ["At Nb, a coarser mesh of k-points changes the gradient by 6%.", "By Löwdin's projections, Nb's d orbitals hold 4.44 electrons, and dxy + dx²−y² − (dxz + dyz)/2 − dz² is −0.04, with z along the axis of Vzz. These counts move charge from anions to cations, so they compare only between sites with like neighbours, and to about 0.03 electron. A positive imbalance makes Vzz more positive, but uneven p orbitals, which aren't counted, often outweigh it.", "At Zr, Ta and Ge, a coarser mesh of k-points may change the gradient by up to a quarter, or by 0.04 × 10²¹ V/m² where it is small.", "Where the asymmetry is near 1, Vzz's sign and axis say little."]}, "run_times": {"this_property": ["r²SCAN single point with electric field gradients (6 atoms, 3,969 k-points): 18 s on 16 vCPUs (AMD EPYC).", "r²SCAN single point with electric field gradients (6 atoms, 1,728 k-points): 33 s on 4 vCPUs (AMD EPYC).", "r²SCAN single point (6 atoms, 800 k-points): 28 s on 4 vCPUs (AMD EPYC).", "Together these used 8.9 vCPU-minutes."]}}